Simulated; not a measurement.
{"formula": "Ag2InGaS4", "space_group": "I-4", "property": "infrared spectrum", "method": {"name": "r²SCAN, from the harmonic vibrations at Γ and the Born charges", "program": "dft", "known_error": "In our tests of r²SCAN on 200 measured infrared and Raman lines of 41 crystals, half of the frequencies were within 1.6% and nine in ten within 7%, soft ones worst, but no intensity was compared with a measurement."}, "notes": ["By symmetry, the optical modes are 3A, seen in Raman spectra alone; and 6B + 6E, seen in both Raman and infrared spectra.", "The lines are at their harmonic, transverse frequencies. Stability away from Γ wasn't calculated. Only some are described one by one, mostly the strongest. Intensities are areas, averaged over directions and for a mole of the formula as it's written. A relative one has the largest as 100, and is null where symmetry forbids the line. Brackets give the direction of the field that is absorbed. Only the main shares of the kinetic energy are given. A line with no motion named may still stretch bonds.", "The remaining notes are on the crystal's structure and ground state.", "r²SCAN puts Cu's and Ag's filled d levels too high, so such a compound's gap is typically 0.6 to 1.1 eV too narrow, and can close."], "structure": {"cell": {"a": 5.824, "c": 10.872}, "sites": [["Ag", "2a", 0, 0, 0], ["Ag", "2c", 0, 0.5, 0.25], ["In", "2b", 0, 0, 0.5], ["Ga", "2d", 0, 0.5, 0.75], ["S", "8g", 0.2244, 0.2653, 0.6316]], "relaxed_in": "r²SCAN", "starting_structure": "a calculated one from the Materials Project"}, "values": {"infrared_active_lines": 12, "strongest_line_cm-1": 290, "its_intensity_km_per_mol": 806, "total_intensity_km_per_mol": 2158, "highest_polar_longitudinal_frequency_cm-1": 368, "lines": [{"frequency_cm-1": 32, "symmetry": "E (⊥ c)", "relative_intensity": 0, "raman_active": true, "kinetic_energy": "Ag 80%"}, {"frequency_cm-1": 137, "symmetry": "E (⊥ c)", "relative_intensity": 7, "raman_active": true, "kinetic_energy": "Ga 35%, Ag 26%, In 21%"}, {"frequency_cm-1": 163, "symmetry": "B (∥ c)", "relative_intensity": 4, "raman_active": true, "kinetic_energy": "Ga 36%, In 33%, S 19%"}, {"frequency_cm-1": 201, "symmetry": "B (∥ c)", "relative_intensity": 34, "raman_active": true, "kinetic_energy": "S 79%"}, {"frequency_cm-1": 215, "symmetry": "E (⊥ c)", "relative_intensity": 24, "raman_active": true, "kinetic_energy": "S 84%"}, {"frequency_cm-1": 290, "symmetry": "E (⊥ c)", "relative_intensity": 100, "raman_active": true, "kinetic_energy": "S 70%, In 15%"}, {"frequency_cm-1": 337, "symmetry": "B (∥ c)", "relative_intensity": 54, "raman_active": true, "kinetic_energy": "S 81%, Ga 16%", "motion": "stretches Ga–S"}, {"frequency_cm-1": 343, "symmetry": "E (⊥ c)", "relative_intensity": 44, "raman_active": true, "kinetic_energy": "S 81%, Ga 17%", "motion": "stretches Ga–S"}, {"frequency_cm-1": 343, "symmetry": "A", "relative_intensity": null, "raman_active": true, "kinetic_energy": "S 100%", "motion": "stretches Ga–S"}], "all_absorbing_lines_cm-1": [32, 55, 57, 83, 137, 163, 201, 215, 290, 312, 337, 343], "their_relative_intensities": [0, 0, 0, 1, 7, 4, 34, 24, 100, 1, 54, 44]}, "ground_state": {"method": "r²SCAN", "program": "dft", "energy_above_hull_meV_per_atom": 0, "magnetic_order": "none"}, "notes_on_the_results": {"notes": ["The Born charges, as means over directions and each element's atoms, are 1.09 for Ag, 2.94 for In, 2.74 for Ga and −1.97 for S."]}, "run_times": {"this_property": ["r²SCAN DFPT Γ-point phonons, permittivity and Born charges with their ground state (8 atoms, 128 k-points, 224-point k-mesh for the field's response in a reduced basis): 6.4 min on 16 vCPUs (Intel Xeon)."]}}